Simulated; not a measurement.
{"formula": "SrLaAl3O7", "space_group": "Cmm2", "property": "Seebeck coefficient against doping and temperature", "of": {"carriers": "holes"}, "method": {"name": "Boltzmann equation at a constant relaxation time, on r²SCAN's bands with spin–orbit coupling", "program": "The DFT code and BoltzTraP2 26.3.1", "known_error": "In our only tests with gaps over 1 eV in r²SCAN, on three oxides and TiCoSb, whose gaps reach 2.2 eV, it fell short of all 14 measured coefficients, typically by a third."}, "notes": ["BoltzTraP2 interpolated the bands from 91 k-points that symmetry leaves distinct, and misses further points near the edges by about 2 meV.", "Each mass is that of one parabolic band with as many holes and the same conductivity or Seebeck coefficient.", "The values without an axis are for grains of all orientations side by side.", "While one sign of carrier conducts, the coefficient depends on how the relaxation time changes with energy, and not on its length. The second set of values has scattering in proportion to the density of states, which in doped crystals missed measurements by more, nearly always falling short, and sometimes had the wrong sign.", "Doping only moves the Fermi level in the static crystal's bands, which is crude at 10²¹ per cm³. Phonon drag and polarons are left out, and whether the crystal can be so doped or so heated isn't calculated.", "The remaining notes are on the crystal's structure and ground state.", "The gap in r²SCAN is typically 20 to 30% too narrow, by our tests."], "caution": "Some of these results are doubtful; see the notes after them.", "structure": {"cell": {"a": 11.126, "b": 11.202, "c": 5.23}, "sites": [["Sr", "4d", 0.161, 0, 0], ["La", "4e", 0, 0.3363, 0.0176], ["Al", "4c", 0.25, 0.25, 0.5092], ["Al", "4d", 0.357, 0, 0.547], ["Al", "4e", 0, 0.1431, 0.4715], ["O", "2a", 0, 0, 0.3463], ["O", "2b", 0, 0.5, 0.6904], ["O", "4d", 0.3664, 0, 0.215], ["O", "4e", 0, 0.1496, 0.8021], ["O", "8f", 0.1238, 0.2134, 0.3189], ["O", "8f", 0.2082, 0.3742, 0.6951]], "relaxed_in": "r²SCAN", "starting_structure": "a calculated one from the Materials Project"}, "values": {"net_doping_per_cm3": [1e+18, 1e+19, 1e+20, 1e+21], "seebeck_coefficient_microvolt_per_K": {"300 K": [732, 534, 338, 150], "600 K": [801, 602, 404, 208], "900 K": [839, 641, 443, 245]}, "seebeck_coefficient_with_scattering_by_density_of_states_microvolt_per_K": {"300 K": [654, 456, 263, 103], "600 K": [756, 558, 360, 170], "900 K": [806, 608, 410, 214]}, "seebeck_coefficient_by_axis_microvolt_per_K": {"a": {"300 K": [700, 502, 305, 121], "600 K": [802, 604, 407, 218], "900 K": [864, 665, 468, 274]}, "b": {"300 K": [691, 493, 296, 108], "600 K": [807, 608, 411, 227], "900 K": [877, 679, 481, 290]}, "c": {"300 K": [749, 551, 354, 162], "600 K": [800, 601, 403, 203], "900 K": [827, 629, 430, 230]}}, "conductivity_over_relaxation_time_1e18_per_ohm_m_s": {"300 K": [0.0043, 0.043, 0.42, 3.6], "600 K": [0.0026, 0.026, 0.26, 2.4], "900 K": [0.0018, 0.018, 0.18, 1.7]}, "conductivity_over_relaxation_time_by_axis_1e18_per_ohm_m_s": {"a": {"300 K": [0.0022, 0.022, 0.21, 1.6], "600 K": [0.0012, 0.012, 0.11, 1.0], "900 K": [0.00087, 0.0087, 0.087, 0.82]}, "b": {"300 K": [0.0018, 0.018, 0.17, 1.2], "600 K": [0.00091, 0.0091, 0.09, 0.79], "900 K": [0.00071, 0.0071, 0.071, 0.67]}, "c": {"300 K": [0.0088, 0.088, 0.87, 8.1], "600 K": [0.0058, 0.058, 0.58, 5.3], "900 K": [0.004, 0.04, 0.39, 3.6]}}, "fermi_level_below_the_valence_band_top_eV": {"300 K": [-0.16, -0.1, -0.04, 0.03], "600 K": [-0.38, -0.26, -0.14, -0.01], "900 K": [-0.62, -0.45, -0.27, -0.08]}, "conductivity_mass_in_electron_masses": {"300 K": [6.6, 6.6, 6.7, 7.8], "600 K": [11, 11, 11, 12], "900 K": [15, 15, 15, 16]}, "seebeck_mass_in_electron_masses": {"300 K": [6.4, 6.4, 6.4, 6.1], "600 K": [5.4, 5.4, 5.4, 5.1], "900 K": [4.9, 4.9, 4.8, 4.7]}, "highest_power_factor_over_relaxation_time_1e10_W_per_m_K2_s": {"300 K": 8.4, "600 K": 10, "900 K": 10}, "doping_at_that_power_factor_per_cm3": {"300 K": 7e+20, "600 K": 1e+21, "900 K": 1e+21}, "seebeck_coefficient_at_that_power_factor_microvolt_per_K": {"300 K": 180, "600 K": 208, "900 K": 245}, "gap_of_these_bands_eV": 5.09}, "ground_state": {"method": "r²SCAN", "program": "dft", "energy_above_hull_meV_per_atom": 2, "magnetic_order": "none"}, "notes_on_the_results": {"notes": ["The holes are so heavy that they may hop rather than move in bands, which the calculation assumes.", "The bands have a gap of 5.09 eV, against a gap of 5.10 eV without spin–orbit coupling. r²SCAN puts empty f bands too low and filled ones too high, so these results would be unreliable if the narrow f bands of La lay near a band edge, which this calculation doesn't tell.", "Within 0.3 eV of their top, the valence bands have maxima at the zone-boundary point k = (0, 1, 0.5) (one valley), at the zone-boundary point k = (0, 1, 0.5) (one valley, 0.02 eV lower), at the zone-boundary point k = (0, 0, 0.5) (one valley, 0.17 eV lower), at a point near k = (0.46, 0, 0.5) (2 valleys, in one spin–orbit branch, 0.18 eV lower) and further off at other points. Here k is in the reciprocal axes of the conventional cell. Valleys with a barrier of under 15 meV between them count as one. Where the coupling parts the spins, a valley that is named for a point may lie beside it.", "The highest power factor is sought among the dopings of 10¹⁷ to 10²¹ per cm³ that give the coefficient the carriers' own sign, and leave the Fermi level within 0.5 eV of the gap. At 600 and 900 K it is still rising at one of those limits."]}, "run_times": {"this_property": ["r²SCAN+SOC single point with band energies, 3 runs (24 atoms, 24 k-points): from 77 s (bands at 27 k-points) to 1.9 min (bands at 71 k-points) on 16 vCPUs (Intel Xeon), summing to 4.8 min.", "BoltzTraP2, band interpolation and Boltzmann transport (24 atoms, 66 bands, 91 irreducible k-points): 7 s on 4 vCPUs (AMD EPYC).", "BoltzTraP2, band interpolation and search for valleys (24 atoms, 66 bands, 91 irreducible k-points): 2 s on 4 vCPUs (AMD EPYC).", "Together these used 77 vCPU-minutes."]}}